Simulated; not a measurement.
{"formula": "CoSn3", "space_group": "Cmce", "property": "surface energy and work function", "of": {"face": "(1 1 0)", "termination": "Sn, with Sn at 0.18 Å and Co at 0.49 Å beneath it as cut"}, "method": {"name": "r²SCAN on a slab", "program": "dft", "known_error": "In our r²SCAN tests on four faces of Fe and Ni, work functions were 0.25 to 1.0 eV too low, and Fe's mean surface energy matched measurement; other magnets' are untested."}, "notes": ["The slab was started in the crystal's magnetic order, and no other was tried at the face.", "The surface stress is rough: in our test on one face of a metal, it went from 0.8 to 1.9 N/m with the mesh and the thickness.", "The moments are sizes, for each element's outermost atoms, however deep those lie. Each is within a sphere whose radius is about 0.4 of its atom's shortest bond, so a change in that bond at the face changes the value by that alone.", "The cut breaks 17.4 Sn–Sn (3.08 to 3.33 Å) and 13.9 Co–Sn (2.70 to 2.71 Å) bonds per nm², for the two new faces together.", "The slab is bare and stoichiometric. A learned potential (PET-OMat) chose its cut and starting positions, from which r²SCAN relaxed it. A reconstruction may have been missed, and no other thickness was tried.", "The values leave out spin–orbit coupling.", "The remaining notes are on the crystal's structure and ground state.", "r²SCAN puts the magnetic metals Cr, Fe and Co too low in energy beside many of their compounds, so one that has been made can seem unstable, most of all where that element is among its competing phases. r²SCAN puts grey tin, the reference for Sn, about 0.1 eV per atom too far below white tin, the metal (against the real difference in Mehl et al., arXiv:2010.07168). So a metal's formation energy can be about 0.1 eV too high for each Sn atom, as our fit to measured intermetallics also finds, with a wide scatter. That changes its energy above the hull only where elemental Sn is a competing phase.", "r²SCAN can give a metal moments that are too large, or that the real one lacks, and can choose the wrong order."], "values": {"surface_energy_J_per_m2": 0.72, "work_function_eV": 4.32, "tensile_surface_stress_averaged_over_directions_N_per_m": -0.1, "outer_atoms_move_out_from_slab_middle_A": {"Sn": 0.09}, "moment_within_spheres_of_topmost_atoms_μB": {"Co": 1.31}, "their_moment_within_spheres_in_the_crystal_μB": {"Co": 1.02}}, "structure": {"cell": {"a": 17.213, "b": 6.259, "c": 6.277}, "sites": [["Co", "8d", 0.0789, 0, 0], ["Sn", "8f", 0, 0.162, 0.3386], ["Sn", "16g", 0.1652, 0.2036, 0.7046]], "relaxed_in": "r²SCAN", "starting_structure": "a calculated one from the Materials Project", "slab": {"atoms": 64, "thickness_A": 11.8, "surface_cell": {"a": 6.28, "b": 18.32, "gamma": 90.0}}}, "ground_state": {"method": "r²SCAN", "program": "dft", "energy_above_hull_meV_per_atom": 92, "magnetic_order": "antiferromagnetic"}, "notes_on_the_results": {"notes": ["Another cut of this face gives 0.78 J/m²."]}, "run_times": {"this_property": ["The learned potential PET-OMat, first guess at the structure, which DFT may not use (32 atoms): 7 s on 4 vCPUs (Intel Xeon).", "The learned potential PET-OMat, screening and relaxations of candidate slabs, 3 runs (at most 96 atoms): from 75 s (1 face) to 5.9 min (11 faces) on 16 vCPUs (AMD EPYC), summing to 8.8 min.", "r²SCAN relaxation in a fixed cell, 3 runs (spin-polarised, cell with vacuum): from 2.5 min (32 atoms, 36 k-points, 5 steps) to 13 min (64 atoms, 12 k-points, 8 steps) on 16 vCPUs (AMD EPYC), summing to 22 min.", "r²SCAN single point, 5 runs (spin-polarised): from 1.8 min (32 atoms, 324 k-points) to 13 min (64 atoms, 27 k-points, cell with vacuum) on 16 vCPUs, summing to 33 min.", "r²SCAN relaxation in a fixed cell, with its SCF unconverged, 2 runs (64 atoms, 18 k-points, spin-polarised, cell with vacuum): 2.1 to 4.9 h each on 16 vCPUs (AMD EPYC).", "r²SCAN relaxation in a fixed cell, out of memory (64 atoms, 18 k-points, spin-polarised, cell with vacuum): 4 s on 32 vCPUs (AMD EPYC).", "Together these used 129 vCPU-hours.", "These runs were for 4 cuts of its faces together."]}}